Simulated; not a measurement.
{"material": "amorphous Al₉₁Hf₉ oxide", "family": "amorphous high-κ oxides", "design": {"base": "Al", "second": "Hf", "second_percent": 9, "third": null, "third_percent": 0, "fourth": null, "fourth_percent": 0, "nitrogen": 0}, "nominal_atomic_percent": {"Al": 35.76, "Hf": 3.54, "O": 60.71}, "method": "One cell of this glass, which learned potentials quenched from the melt and DFT then relaxed. One cell's values scatter about the glass's. Springs kept the hot anions from pairing. So fast a quench leaves more disorder than a real glass has, and the composition may really crystallise or unmix. VASP then calculated the cells in r²SCAN+rVV10 at one k-point, without spin. A cell counts as relaxed if no force is over 0.15 eV/Å. A learned potential proposes how the ions follow a strain or a field, and directions in which it slides are pinned. That can leave one cell's modulus a fifth too high. The moduli are Voigt's averages, an upper bound. Neighbours are counted within 1.32 times the cation's usual distance to its three nearest anions, and their means are over the cations. The mean bond length averages each kind of bond's median. The formation energy is from the elements' crystals and molecules, whose runs had their own cutoff and k-meshes, with no correction. The electrons' responses are plain r²SCAN's. The spectrum is of independent electrons on a finer mesh, with the empty bands raised by HSE06's shift. Tauc's line is fitted where α is 30,000 to 200,000 per cm, and no gap is given where it ends well below the cells' lowest transitions. The index is at 633 nm, from ε∞ in a finite field, with that spectrum's dispersion.", "check_against_measurements": {"summary": "Against measurements on dense films and bulk glasses of oxides and oxynitrides, this method's mean error, and its root-mean-square error in a change, were: density 1% low and 5% (45 cases); Young's modulus 18% low and 21% (29 cases); index 1% high and 3% (34 cases); dielectric constant κ 3% low and 37% (76 cases); Tauc gap 13% low and 23% (31 cases, and 1 with no value). Over amorphous materials of all sorts, they were 1% high and 2% for 50 bond lengths, and 1% high and 13% for 53 coordination numbers. No formation energy or thermal conductivity was compared.", "properties": {"density": {"bar": "met", "least_change_taken_as_resolved": "12%"}, "Young's modulus": {"bar": "missed, with an error in a change of 21% (23% among films), against a bar of 11% and 64% for predicting no change", "least_change_taken_as_resolved": "26%"}, "refractive index": {"bar": "missed, with an error in a change of 4.1% among films, against a bar of 3.5% and 19% for predicting no change", "least_change_taken_as_resolved": "7%"}, "dielectric constant κ": {"bar": "missed, with an error in a change of 37% (45% among films), against a bar of 15% and 90% for predicting no change", "least_change_taken_as_resolved": "57%"}, "Tauc gap": {"bar": "missed, with an error in a change of 23%, against a bar of 9% and 39% for predicting no change", "least_change_taken_as_resolved": "26%"}, "mean bond length": {"bar": "missed, with an error in a change of 2.7% among films, against a bar of 2% and 22% for predicting no change", "least_change_taken_as_resolved": "4%"}, "mean coordination number": {"bar": "missed, with an error in a change of 13% (15% among films), against a bar of 10% and 69% for predicting no change", "least_change_taken_as_resolved": "17%"}}}, "atoms_in_the_cell": {"Al": 36, "Hf": 4, "O": 62}, "density_g_per_cm3": 4.013, "youngs_modulus_gpa": 167.805, "mean_coordination": 4.725, "mean_bond_length_angstrom": 1.849, "formation_energy_ev_per_atom": -3.294, "static_dielectric_constant": 9.057, "refractive_index": 1.726, "tauc_gap_ev": 5.936, "bulk_modulus_gpa": 146.0, "shear_modulus_gpa": 64.124, "electronic_dielectric_constant": 2.929, "hse06_gap_between_levels_at_gamma_ev": 4.863, "failures": [], "structure_from_the_learned_potential": {"cubic_cell_side_angstrom": 10.363, "positions_angstrom": {"Al": [[0.066, 0.821, 3.329], [0.735, 1.948, 0.36], [2.264, 9.958, 2.363], [9.42, 9.933, 9.475], [1.536, 0.689, 8.126], [10.037, 6.849, 8.702], [10.0, 1.465, 6.368], [6.087, 9.013, 6.136], [1.938, 2.552, 5.454], [0.627, 7.528, 0.854], [3.779, 1.147, 0.035], [1.667, 4.548, 10.038], [4.058, 4.046, 4.14], [9.484, 3.775, 8.378], [4.342, 9.419, 8.343], [5.623, 4.486, 6.948], [7.132, 7.937, 8.538], [2.847, 10.015, 5.626], [8.572, 2.0, 1.36], [4.164, 6.841, 5.349], [6.552, 7.637, 1.537], [9.322, 9.077, 6.266], [6.313, 3.022, 9.601], [1.701, 5.11, 7.363], [6.452, 2.996, 3.079], [4.484, 4.224, 0.925], [7.618, 0.827, 4.272], [4.882, 1.827, 6.513], [3.655, 7.579, 0.882], [1.498, 3.221, 2.485], [0.148, 7.992, 3.739], [1.672, 5.452, 4.389], [7.299, 5.508, 9.759], [6.622, 0.023, 10.35], [1.53, 7.967, 6.433], [8.219, 3.849, 5.508]], "Hf": [[5.167, 9.926, 2.901], [9.219, 5.034, 2.258], [7.628, 6.708, 4.774], [4.065, 6.347, 8.63]], "O": [[0.44, 3.272, 9.51], [3.738, 0.175, 1.482], [2.197, 6.781, 7.565], [0.015, 5.222, 7.868], [8.868, 5.068, 4.384], [5.024, 3.965, 2.699], [5.645, 2.815, 7.811], [10.176, 3.045, 1.611], [9.674, 0.878, 0.281], [5.767, 7.49, 5.087], [0.649, 9.552, 3.131], [2.071, 1.114, 9.784], [3.797, 5.856, 0.406], [3.44, 5.723, 4.144], [4.855, 7.921, 2.126], [10.145, 7.064, 2.314], [6.043, 1.332, 2.911], [3.313, 9.947, 3.843], [1.22, 2.036, 7.052], [0.926, 6.159, 10.146], [2.132, 8.3, 1.471], [7.329, 2.574, 4.671], [6.523, 7.224, 10.214], [3.297, 8.276, 5.804], [10.165, 8.404, 9.928], [5.254, 0.089, 6.818], [1.056, 9.622, 5.772], [3.289, 1.405, 5.805], [7.174, 1.673, 0.197], [0.429, 1.88, 4.685], [7.367, 6.668, 2.804], [5.028, 0.173, 9.548], [8.747, 0.94, 2.867], [6.152, 4.449, 0.361], [4.922, 3.38, 5.509], [2.418, 3.663, 1.027], [9.07, 8.134, 4.71], [2.787, 9.943, 7.658], [7.67, 8.493, 6.771], [2.65, 3.064, 3.833], [5.833, 5.421, 8.475], [2.774, 4.585, 8.659], [6.452, 9.864, 4.553], [7.893, 3.826, 9.041], [3.726, 8.164, 9.578], [8.827, 0.357, 5.597], [7.046, 5.061, 6.027], [0.856, 4.793, 3.022], [1.135, 7.033, 4.862], [7.856, 3.447, 2.2], [1.381, 1.302, 2.117], [9.14, 2.998, 6.758], [4.591, 2.663, 0.008], [10.282, 7.939, 7.27], [8.715, 5.579, 0.527], [7.706, 9.549, 9.24], [4.286, 5.663, 6.627], [5.442, 8.12, 7.761], [10.12, 0.265, 7.984], [1.708, 4.349, 5.795], [6.705, 9.454, 1.488], [8.286, 6.619, 8.58]]}}, "structure_relaxed_by_dft": {"cubic_cell_side_angstrom": 10.347, "positions_angstrom": {"Al": [[0.06, 0.823, 3.322], [0.731, 1.942, 0.363], [2.264, 9.944, 2.359], [9.399, 9.92, 9.457], [1.534, 0.695, 8.117], [10.025, 6.837, 8.689], [9.978, 1.463, 6.368], [6.07, 8.986, 6.121], [1.929, 2.55, 5.445], [0.627, 7.52, 0.849], [3.773, 1.146, 0.037], [1.665, 4.541, 10.026], [4.047, 4.036, 4.134], [9.471, 3.771, 8.371], [4.331, 9.404, 8.325], [5.609, 4.469, 6.931], [7.119, 7.916, 8.518], [2.848, 10.001, 5.62], [8.549, 2.0, 1.358], [4.15, 6.826, 5.338], [6.549, 7.613, 1.535], [9.308, 9.061, 6.244], [6.296, 3.022, 9.588], [1.704, 5.1, 7.348], [6.445, 2.993, 3.082], [4.473, 4.217, 0.929], [7.599, 0.824, 4.263], [4.87, 1.819, 6.504], [3.652, 7.568, 0.881], [1.494, 3.211, 2.478], [0.152, 7.985, 3.731], [1.662, 5.448, 4.373], [7.29, 5.496, 9.74], [6.608, 0.021, 10.326], [1.525, 7.96, 6.427], [8.22, 3.852, 5.502]], "Hf": [[5.161, 9.898, 2.903], [9.204, 5.032, 2.257], [7.623, 6.704, 4.781], [4.062, 6.339, 8.616]], "O": [[0.437, 3.267, 9.503], [3.742, 0.175, 1.484], [2.196, 6.774, 7.556], [0.02, 5.213, 7.855], [8.88, 5.078, 4.394], [5.018, 3.961, 2.698], [5.625, 2.803, 7.804], [10.156, 3.031, 1.617], [9.65, 0.876, 0.281], [5.751, 7.465, 5.073], [0.652, 9.542, 3.125], [2.068, 1.114, 9.774], [3.785, 5.846, 0.408], [3.429, 5.712, 4.136], [4.854, 7.898, 2.126], [10.133, 7.058, 2.308], [6.038, 1.327, 2.92], [3.31, 9.928, 3.842], [1.22, 2.04, 7.044], [0.935, 6.156, 10.125], [2.133, 8.297, 1.461], [7.339, 2.579, 4.658], [6.51, 7.212, 10.19], [3.293, 8.263, 5.804], [10.141, 8.392, 9.911], [5.231, 0.079, 6.796], [1.048, 9.609, 5.761], [3.281, 1.408, 5.794], [7.154, 1.672, 0.2], [0.42, 1.881, 4.679], [7.365, 6.645, 2.804], [5.018, 0.171, 9.529], [8.728, 0.935, 2.859], [6.139, 4.452, 0.363], [4.921, 3.369, 5.496], [2.42, 3.66, 1.028], [9.059, 8.13, 4.691], [2.775, 9.926, 7.647], [7.658, 8.458, 6.744], [2.642, 3.055, 3.825], [5.825, 5.406, 8.455], [2.769, 4.57, 8.645], [6.452, 9.832, 4.545], [7.878, 3.814, 9.03], [3.725, 8.154, 9.563], [8.806, 0.358, 5.592], [7.028, 5.052, 6.011], [0.857, 4.789, 3.003], [1.133, 7.027, 4.855], [7.838, 3.453, 2.195], [1.384, 1.298, 2.11], [9.124, 2.995, 6.758], [4.583, 2.66, 0.011], [10.263, 7.929, 7.259], [8.711, 5.574, 0.517], [7.69, 9.532, 9.212], [4.269, 5.643, 6.615], [5.433, 8.104, 7.748], [10.1, 0.277, 7.974], [1.706, 4.345, 5.777], [6.694, 9.434, 1.479], [8.274, 6.602, 8.561]]}}, "run_times": ["melt and quench on the learned potential PET-MAD-S 1.6 (with VASP's single points, to correct its pressure), 6 runs (99 to 102 atoms): 2,658 to 6,826 s each on 4 vCPUs (AMD EPYC, Intel Xeon).", "r²SCAN+rVV10 relaxation in VASP, 6 runs (99 to 102 atoms): 201 to 434 s each on 16 vCPUs (AMD EPYC, Intel Xeon).", "r²SCAN response to a field in VASP, 4 runs (99 to 102 atoms): 814 to 1,072 s each on 16 vCPUs (AMD EPYC, Intel Xeon).", "r²SCAN+rVV10 force constants in VASP, 4 runs (99 to 102 atoms): 461 to 844 s each on 16 vCPUs (AMD EPYC).", "r²SCAN+rVV10 elastic constants in VASP, 6 runs (99 to 102 atoms): 643 to 1,066 s each on 16 vCPUs (AMD EPYC, Intel Xeon).", "HSE06 levels in VASP, 4 runs (99 to 102 atoms): 108 to 242 s each on 16 vCPUs (AMD EPYC, Intel Xeon).", "r²SCAN optical spectrum in VASP, 4 runs (99 to 102 atoms): 299 to 626 s each on 16 vCPUs (AMD EPYC, Intel Xeon)."]}